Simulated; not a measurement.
{"formula": "C20H14N2", "space_group": "P-1", "property": "band gap under pressure", "method": {"name": "r²SCAN+rVV10, from cells of slightly less and more volume with the shape and atoms relaxed, at 0 K", "program": "dft", "known_error": "In our tests of r²SCAN on nine mostly stiff crystals without moments, the gap's dE/d ln V was on average 1.0 eV from the measured one and its dE/dP 7 meV per GPa, though a soft crystal's error per GPa can be many times that."}, "notes": ["Its molecules, chains or layers are only weakly bound to one another, so the modulus, and any slope per GPa, is rough.", "The remaining notes are on the crystal's structure and ground state.", "In a crystal of molecules, the gap in r²SCAN+rVV10 was typically 35 to 45% narrower than by G₀W₀ in our tests."], "caution": "Some of these results are doubtful; see the notes after them.", "structure": {"cell": {"a": 6.265, "b": 7.34, "c": 8.389, "alpha": 79.94, "beta": 73.38, "gamma": 73.48}, "sites": [["C", "2i", 0.0118, 0.0813, 0.0348], ["C", "2i", 0.1394, 0.6619, 0.7885], ["C", "2i", 0.1706, 0.8125, 0.8514], ["C", "2i", 0.2184, 0.1372, 0.9909], ["C", "2i", 0.2332, 0.289, 0.0613], ["C", "2i", 0.2569, 0.6643, 0.3], ["C", "2i", 0.287, 0.0664, 0.4622], ["C", "2i", 0.3354, 0.763, 0.3577], ["C", "2i", 0.3649, 0.183, 0.5335], ["C", "2i", 0.4203, 0.8817, 0.4279], ["H", "2i", 0.1209, 0.1172, 0.4336], ["H", "2i", 0.1806, 0.5767, 0.2526], ["H", "2i", 0.2816, 0.5789, 0.7009], ["H", "2i", 0.26, 0.3251, 0.5595], ["H", "2i", 0.3367, 0.8456, 0.8086], ["H", "2i", 0.3685, 0.0651, 0.9027], ["H", "2i", 0.3936, 0.333, 0.0264], ["N", "2i", 0.059, 0.3893, 0.1706]], "relaxed_in": "r²SCAN+rVV10", "starting_structure": "a measured one from the Crystallography Open Database"}, "values": {"gap_slope_with_pressure_meV_per_GPa": -42.0, "gap_slope_with_log_volume_eV": 0.46, "least_direct_gap_slope_with_log_volume_eV": 0.21, "hydrostatic_bulk_modulus_GPa": 10.9}, "ground_state": {"method": "r²SCAN+rVV10", "program": "dft", "energy_above_hull_meV_per_atom": 304, "band_gap_eV": 2.99, "magnetic_order": "none"}, "notes_on_the_results": {"notes": ["With 2% less and more volume (steps of 0.02 in ln V), and the shape and atoms relaxed, the pressure changes by +0.24 and −0.20 GPa, which is a bulk modulus of 10.9 GPa. Each 1% of volume changes a by 0.03%, b by 0.39% and c by 0.34%, and the angles too.", "The r²SCAN+rVV10 gap changes by −11 meV when squeezed and by +8 meV when stretched, so dE/d ln V is 0.46 eV and dE/dP is −42.0 meV per GPa.", "The least direct gap changes by −4 meV when squeezed and by +4 meV when stretched, so its dE/d ln V is 0.21 eV and its dE/dP is −19.4 meV per GPa.", "A slope of under 1 eV in the volume is within the method's error, so even its sign is unsure.", "The remaining notes are on the crystal's structure and ground state.", "Its volume ends 7% smaller than in the measured structure from which it began. The calculation leaves out thermal and zero-point expansion."]}, "run_times": {"this_property": ["r²SCAN+rVV10 relaxation in a fixed cell, 11 runs (36 atoms, 120 k-points): from 9 s (1 step) to 69 s (7 steps) on 16 vCPUs, summing to 7.0 min.", "r²SCAN+rVV10 single point with band energies, 3 runs (36 atoms, 32 k-points): from 13 s to 18 s (both of those: bands at 78 k-points) on 16 vCPUs (Intel Xeon), summing to 44 s.", "Together these used 2.1 vCPU-hours."]}}